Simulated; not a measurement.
{"formula": "Ag2ZnSn", "space_group": "P4/mmm", "property": "plasma frequency and Fermi velocity", "method": {"name": "r²SCAN", "program": "The DFT code and BoltzTraP2 26.3.1", "known_error": "In our tests on 28 metals, its plasma frequencies missed the measured ones by 13% in the median and were mostly too high, most of all in the magnets Fe and FeSn, at 1.7 and 2.6 times the measured."}, "notes": ["BoltzTraP2 interpolated the bands from 1584 irreducible k-points. The sums over the Fermi surface are at 300 K, without spin–orbit coupling. The plasma frequency is Drude's, unscreened. All electrons are taken to have one mean free path λ, which isn't calculated. Correlations that make electrons heavier are left out.", "The remaining notes are on the crystal's structure and ground state.", "r²SCAN puts grey tin, the reference for Sn, about 0.1 eV per atom too far below white tin, the metal (against the real difference in Mehl et al., arXiv:2010.07168). So a metal's formation energy can be about 0.1 eV too high for each Sn atom, as our fit to measured intermetallics also finds, with a wide scatter. That changes its energy above the hull only where elemental Sn is a competing phase."], "structure": {"cell": {"a": 4.157, "c": 4.272}, "sites": [["Ag", "2e", 0, 0.5, 0.5], ["Zn", "1a", 0, 0, 0], ["Sn", "1c", 0.5, 0.5, 0]], "relaxed_in": "r²SCAN", "starting_structure": "a calculated one from the Alexandria database"}, "values": {"plasma_frequency_eV": 8.38, "rms_fermi_velocity_1e5_m_per_s": 13.0, "resistivity_times_mean_free_path_1e-16_ohm_m2": 9.39, "lowest_plasma_frequency_eV": 8.18, "highest_plasma_frequency_eV": 8.47, "resistivity_times_mean_free_path_along_best_axis_1e-16_ohm_m2": 9.13, "resistivity_times_mean_free_path_along_worst_axis_1e-16_ohm_m2": 9.94}, "ground_state": {"method": "r²SCAN", "program": "dft", "energy_above_hull_meV_per_atom": 124, "magnetic_order": "none"}, "notes_on_the_results": {"notes": ["The plasma frequency is 8.47 eV in the ab plane and 8.18 along c, with a root mean square of 8.38. On their own k-mesh, these sums have 0.29 states per eV and atom at the Fermi level.", "The resistivity times λ is 9.13 × 10⁻¹⁶ Ω m² in the ab plane and 9.94 along c, with a harmonic mean of 9.39."]}, "run_times": {"this_property": ["r²SCAN single point with band energies, 6 runs (4 atoms, 588 k-points): from 11 s (bands at 252 k-points) to 19 s (bands at 320 k-points) on 4 vCPUs (Intel Xeon), summing to 86 s.", "r²SCAN single point with band energies (4 atoms, 588 k-points, bands at 1,584 k-points): 18 s on 16 vCPUs (Intel Xeon).", "BoltzTraP2, band interpolation and Boltzmann transport, 4 runs (4 atoms, 4 bands): from 11 s (105 irreducible k-points) to 31 s (1,584 irreducible k-points) on 4 vCPUs (AMD EPYC), summing to 72 s.", "Together these used 15 vCPU-minutes."]}}